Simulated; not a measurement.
{"formula": "Mg3Sb2", "space_group": "P-3m1", "property": "relaxed structure and ground state", "method": {"name": "revTPSS", "program": "VASP 6.6.1", "in_general": "The crystal is relaxed with density functional theory in VASP, a plane-wave PAW code, using revTPSS, a meta-GGA functional, with spin. DFT starts from a learned potential's guess (PET-MAD or PET-OMat) where that lies near the starting structure, and from the starting structure too where the guess goes far. A few collinear magnetic orders are tried wherever a moment survives, and the relaxation keeps the starting symmetry unless such an order lowers it. All this is at 0 K, for perfectly ordered crystals, without zero-point energy, spin–orbit coupling, a Hubbard U or long-range dispersion forces. VASP gives the energies, forces and stresses, and our own optimiser moves the atoms and the cell, with the stress corrected for the finite cutoff.", "caveats": ["In our tests this functional took one or more elements, which it isn't run on, to energies that seem too low by over 0.1 eV per atom. A compound could do the same."]}, "values": {"volume_Å3_per_atom": 26.03, "density_g_per_cm3": 4.04, "formation_energy_eV_per_atom": -0.415, "band_gap_eV": 0.27, "least_direct_gap_eV": 1.33, "magnetic_order": "none"}, "structure": {"cell": {"a": 4.564, "c": 7.216}, "sites": [["Mg", "1a", 0, 0, 0], ["Mg", "2d", "1/3", "2/3", 0.3676], ["Sb", "2d", "1/3", "2/3", 0.7749]], "relaxed_in": "revTPSS", "starting_structure": "a measured one from the Crystallography Open Database", "before_relaxation": {"space_group": "P-3m1", "cell": {"a": 4.573, "c": 7.229}, "sites": [["Mg", "1a", 0, 0, 0], ["Mg", "2d", "1/3", "2/3", 0.37], ["Sb", "2d", "1/3", "2/3", 0.765]]}}, "measured": ["Measured at an unlisted temperature: a = 4.573 Å and c = 7.229 Å (Zeitschrift für Physikalische Chemie, Abteilung B: Chemie der Elementarprozesse, Aufbau der Materie 21, 138, 1933; COD 1539534). Cells that old were often given in kX units, and so may be 0.2% too short. The relaxed volume is 0.6% smaller. In the measured cell, the relaxed fractional coordinates put every atom within 0.08 Å of its measured place."], "notes_on_the_results": {"notes": ["Relaxed Mg₃Sb₂: space group P-3m1, 5 atoms in the primitive cell, 26.03 Å³ per atom, 4.04 g/cm³", "Neighbours: Mg1 has 6 Sb at 3.10 Å [octahedron, angles 85 to 95°]. Mg2 has 4 Sb (3 at 2.83 and 1 at 2.94 Å) and 3 Mg at 3.25 Å. Sb has 7 Mg (3 at 2.83, 1 at 2.94 and 3 at 3.10 Å).", "Formation energy: −0.415 eV per atom, from hcp Mg (space group P6_3/mmc) and rhombohedral Sb (space group R-3m).", "Magnetism: no moments survive from a start with parallel spins.", "Band gap (revTPSS): 0.27 eV, indirect, from Γ to K. The least direct gap is 1.33 eV, at Γ."]}, "run_times": {"this_calculation": ["VASP, revTPSS single point, 2 runs (5 atoms): 2.1 min (240 k-points) and 5.8 min (48 k-points, spin-polarised, light settings) on 4 vCPUs.", "The learned potential PET-OMat, finite-difference Hessian to precondition DFT's relaxation, 2 runs (5 atoms): 13 to 16 s each on 4 vCPUs.", "VASP, revTPSS relaxation (5 atoms, 100 k-points, 3 steps): 3.7 min on 4 vCPUs (AMD EPYC).", "VASP, revTPSS relaxation (5 atoms, 240 k-points, 3 steps): 2.8 min on 16 vCPUs (AMD EPYC).", "VASP, revTPSS single point with band energies (5 atoms, 240 k-points, bands at 165 k-points): 8.9 min on 4 vCPUs (AMD EPYC).", "Together these used 2.1 vCPU-hours."]}}